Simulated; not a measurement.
{"material": "amorphous B₂₉N₂₅H₂₃Si₂₃ at 1.845 g/cm³", "nominal_atomic_percent": {"B": 29.0, "H": 23.0, "N": 25.0, "Si": 23.0}, "how_its_cells_were_made": "Learned potentials (NEPs) cooled 6 melts of about 118 atoms (starting temperature 2900 to 3500 K) at 6.7 to 100 K/ps, at the stated density. Of several coolings of each, the amorphous one of lowest energy was annealed by the learned potential PET-MAD. The amorphous ones were 2 from NEP89 and 3 from the NEP fitted to PBEsol. VASP, in r²SCAN+rVV10 without spin, then relaxed each glass's atoms at 0 K. Springs hindered gas molecules from forming while it was hot. The density is an input. So fast a quench leaves far more dangling bonds than a real film has, and the composition may really crystallise or unmix.", "remarks": ["Some of these results are doubtful; see the notes after them."], "cell": "Number 5 of 5. One cell's values scatter about the glass's.", "atoms_in_the_cell": {"B": 34, "H": 27, "N": 29, "Si": 27}, "structure": {"method": "A learned potential's quench, last relaxed in r²SCAN+rVV10 by our DFT code.", "cubic_cell_side_angstrom": 11.196, "positions_angstrom": {"B": [[6.16, 0.9, 10.07], [1.16, 9.16, 1.24], [7.49, 1.23, 0.88], [8.02, 8.99, 1.51], [5.76, 5.62, 9.31], [3.26, 9.17, 11.1], [6.57, 6.72, 0.13], [1.15, 5.89, 5.35], [0.51, 2.3, 6.37], [10.1, 9.55, 0.18], [0.91, 10.2, 7.65], [4.36, 4.58, 7.58], [7.62, 2.65, 8.97], [5.24, 2.97, 9.03], [0.01, 4.44, 3.52], [1.3, 8.49, 3.61], [7.74, 10.28, 10.64], [10.27, 8.53, 2.43], [10.59, 6.81, 3.95], [4.68, 7.02, 7.57], [2.23, 4.05, 6.62], [10.26, 0.23, 6.51], [9.46, 4.14, 9.52], [3.48, 5.97, 5.72], [4.96, 7.97, 9.86], [10.13, 10.52, 9.02], [8.28, 6.43, 5.54], [9.66, 2.46, 7.65], [1.03, 9.71, 10.06], [3.17, 9.75, 8.77], [7.23, 4.3, 10.73], [0.19, 4.18, 8.01], [3.39, 9.06, 2.38], [5.48, 8.78, 0.97]], "H": [[3.53, 6.96, 5.04], [1.92, 8.43, 4.62], [1.33, 10.02, 6.55], [10.38, 5.71, 0.96], [8.96, 7.75, 9.9], [7.23, 6.72, 1.11], [2.68, 0.2, 6.48], [4.68, 6.13, 2.48], [4.42, 8.09, 7.1], [4.02, 9.01, 3.4], [0.23, 10.69, 3.31], [10.89, 1.68, 3.85], [1.13, 6.52, 9.91], [8.61, 5.27, 5.52], [2.21, 8.13, 6.83], [8.98, 10.88, 9.16], [9.47, 3.5, 1.29], [8.4, 5.86, 8.53], [9.98, 4.91, 10.26], [5.13, 0.29, 10.01], [7.24, 9.69, 9.72], [10.89, 11.04, 5.55], [1.27, 1.76, 5.62], [2.83, 5.86, 11.15], [10.72, 3.55, 4.17], [10.94, 2.59, 0.28], [10.86, 8.14, 6.32]], "N": [[5.33, 4.39, 8.64], [0.91, 3.56, 6.96], [1.95, 8.96, 2.43], [0.21, 5.72, 4.36], [8.75, 11.16, 6.29], [10.48, 1.73, 6.74], [1.72, 9.86, 8.8], [8.66, 9.6, 0.36], [6.61, 5.59, 10.46], [8.38, 5.35, 2.6], [6.32, 2.12, 9.36], [1.83, 9.4, 0.01], [8.25, 2.14, 7.8], [10.8, 9.93, 10.16], [6.56, 9.25, 1.76], [11.11, 8.08, 3.53], [4.37, 5.83, 6.84], [2.34, 5.11, 5.67], [10.77, 10.66, 7.78], [7.24, 0.4, 10.93], [5.18, 6.91, 8.89], [10.91, 9.11, 1.28], [5.72, 7.85, 11.07], [10.19, 3.55, 8.45], [8.13, 3.72, 9.75], [3.34, 3.59, 7.37], [3.89, 8.99, 9.78], [4.06, 9.13, 1.12], [8.84, 8.28, 2.47]], "Si": [[6.68, 3.07, 0.98], [0.4, 6.12, 8.67], [5.21, 5.25, 3.57], [8.38, 0.7, 2.65], [3.72, 0.11, 7.53], [2.7, 4.52, 0.61], [8.63, 6.81, 3.44], [0.8, 1.96, 1.12], [7.48, 2.26, 4.22], [3.46, 2.24, 8.57], [10.76, 0.69, 2.76], [8.18, 9.66, 5.94], [4.38, 3.0, 1.07], [9.92, 4.73, 2.0], [6.14, 9.3, 5.04], [5.3, 1.28, 3.98], [2.59, 2.39, 10.8], [1.62, 3.69, 2.56], [3.85, 3.11, 3.33], [9.39, 6.94, 8.74], [9.26, 7.79, 6.6], [6.47, 6.88, 4.94], [7.15, 4.2, 2.93], [6.52, 10.49, 3.03], [5.52, 0.2, 6.1], [7.63, 1.28, 6.41], [1.02, 7.26, 6.76]]}}, "density": {"method": "It's an input.", "g_per_cm3": 1.85}, "pressure": {"method": "The static pressure at that density, in r²SCAN+rVV10 by our DFT code.", "known_error": "It was within 1.5 GPa of VASP's in 19 films. It depends on the quench, and isn't a prediction of a deposited film's stress.", "gpa": 1.9}, "thermal_conductivity": {"method": "Calculated by the harmonic theory of Allen and Feldman, in r²SCAN+rVV10 without spin, by our plane-wave PAW DFT code. That relaxed the cell's atoms again at its volume, to 0.003 eV/Å, and found its force constants by perturbation theory, at 500 eV and the k-point (¼, ¼, ¼). They were interpolated to 4×4×4 wavevectors, with the long-ranged forces of the Born charges. A mode's diffusivity sums its couplings to the others by the heat flux, and we gave that sum's delta function a Gaussian's standard deviation of 1.8 meV, which is four spacings of the lower half of the modes. The modes have Bose–Einstein statistics, and the structure is frozen at every temperature. Anharmonicity, the long free paths of sound waves, any electrons' heat and a film's interfaces are left out.", "known_error": "It failed its check, and can read far too low. For 17 films of silicon nitride, silicon and carbon at room temperature, it gave a median 0.7 of the measured value, and 0.4 to 1.0 for eight in ten. It told them apart no better than one constant does. Hydrogenated silicon came out at a third of the measured value, and a bulk diamond-like carbon at under a tenth. Three carbon films read 0.8 to 1.5 at room temperature, and 0.4 to 0.9 at 100 K.", "at_300_k_w_per_m_k": 0.66, "along_x_y_and_z_at_300_k_w_per_m_k": [0.84, 0.621, 0.518], "by_temperature_w_per_m_k": {"100 K": 0.315, "150 K": 0.44, "200 K": 0.533, "250 K": 0.604, "300 K": 0.66, "400 K": 0.738, "500 K": 0.79, "600 K": 0.825}}, "dielectric_response": {"method": "Perturbation theory in r²SCAN+rVV10 by our DFT code, on a shifted 2×2×2 mesh, with the ions' part from the harmonic modes at Γ. One soft mode can dominate that part in a cell.", "known_error": "These weren't checked against measurements, and defect levels in a quenched cell's gap can inflate them. In 16 cells the electronic constant was a median 7% above that of a method in VASP, and the static one 11%.", "electronic_dielectric_constant": 6.2, "static_dielectric_constant": 8.17, "mean_born_charges_e": {"B": 1.69, "H": -0.42, "N": -2.24, "Si": 0.71}}, "notes_on_the_results": {"remarks": ["1 of the 6 melts ended with crystallites or stacked layers, and is left out."]}, "run_times": ["r²SCAN+rVV10 relaxation, perturbation theory with a field and Allen–Feldman sums in our DFT code (117 atoms): 745 s on 16 vCPUs (AMD EPYC)."]}